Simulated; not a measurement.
{"formula": "C12H19Ga", "space_group": "P-1", "property": "effective masses", "method": {"name": "r²SCAN+rVV10 without spin–orbit coupling or phonons, as the bare bands' conductivity masses, averaged over each edge's carriers at 300 K", "program": "The DFT code and BoltzTraP2 26.3.1"}, "notes": ["A carrier's mass is the harmonic mean over directions.", "The distance to the next band is the least at one k-point, among the states within 0.1 eV of the edge.", "A density-of-states mass gives the effective density of states at 300 K, and can lie under the conductivity mass where a band isn't parabolic.", "Coordinates of k are in the reciprocal axes of the conventional cell.", "The remaining notes are on the crystal's structure and ground state.", "In a crystal of molecules, the gap in r²SCAN+rVV10 was typically 35 to 45% narrower than by G₀W₀ in our tests."], "caution": "Some of these results are doubtful; see the notes after them.", "values": {"electron_mass_mₑ": 7.4, "electron_masses_by_direction_mₑ": {"normal to the ac plane": 3.1, "along a": 19, "along c": 35}, "electron_density_of_states_mass_mₑ": 5.2, "effective_density_of_conduction_states_at_300_K_per_cm3": 3e+20, "conduction_bottom_at": "zone-boundary point k = (0, 0, 0.5)", "distance_to_the_next_conduction_band_eV": 0.29, "hole_mass_mₑ": 11, "hole_masses_by_direction_mₑ": {"at 4° from b": 6.8, "at 4° from the normal to the bc plane": 13, "at 3° from c": 26}, "hole_density_of_states_mass_mₑ": 9.1, "effective_density_of_valence_states_at_300_K_per_cm3": 6.9e+20, "valence_top_at": "near k = (0.03, −0.17, 0.42)", "distance_to_the_next_valence_band_eV": 0.06}, "structure": {"cell": {"a": 6.508, "b": 6.883, "c": 12.491, "alpha": 87.48, "beta": 89.37, "gamma": 82.44}, "sites": [["Ga", "2i", 0.0819, 0.2541, 0.3933], ["C", "2i", 0.0015, 0.8619, 0.2719], ["C", "2i", 0.0299, 0.747, 0.4593], ["C", "2i", 0.0781, 0.143, 0.6243], ["C", "2i", 0.1125, 0.6465, 0.7209], ["C", "2i", 0.1423, 0.6441, 0.0637], ["C", "2i", 0.1936, 0.7577, 0.246], ["C", "2i", 0.2206, 0.6413, 0.4325], ["C", "2i", 0.252, 0.9754, 0.0844], ["C", "2i", 0.2732, 0.7633, 0.1307], ["C", "2i", 0.3015, 0.6461, 0.3285], ["C", "2i", 0.3742, 0.1471, 0.377], ["C", "2i", 0.5005, 0.6751, 0.1218], ["H", "2i", 0.0226, 0.3008, 0.9312], ["H", "2i", 0.0495, 0.6808, 0.8001], ["H", "2i", 0.0892, 0.0516, 0.79], ["H", "2i", 0.092, 0.046, 0.0849], ["H", "2i", 0.149, 0.4873, 0.7183], ["H", "2i", 0.1623, 0.4903, 0.092], ["H", "2i", 0.1898, 0.6505, 0.9795], ["H", "2i", 0.2289, 0.0602, 0.6087], ["H", "2i", 0.2566, 0.7105, 0.7099], ["H", "2i", 0.3114, 0.5542, 0.4946], ["H", "2i", 0.3062, 0.9766, 0.0012], ["H", "2i", 0.3451, 0.0642, 0.1296], ["H", "2i", 0.3929, -0.011, 0.395], ["H", "2i", 0.4303, 0.1721, 0.2955], ["H", "2i", 0.3998, 0.2489, 0.8291], ["H", "2i", 0.4513, 0.5629, 0.3128], ["H", "2i", 0.4714, 0.212, 0.4326], ["H", "2i", 0.4481, 0.3125, 0.9614], ["H", "2i", 0.4753, 0.4803, 0.8533]], "relaxed_in": "r²SCAN+rVV10", "starting_structure": "a measured one from the Crystallography Open Database"}, "ground_state": {"method": "r²SCAN+rVV10", "program": "dft", "energy_above_hull_meV_per_atom": 102, "magnetic_order": "none"}, "notes_on_the_results": {"notes": ["HSE06 puts the valence top at zone-boundary point k = (0, 0, 0.5), so the holes' masses may differ from these.", "The remaining notes are on the crystal's structure and ground state.", "Its volume ends 6% smaller than in the measured structure from which it began. The calculation leaves out thermal and zero-point expansion."], "on_the_method": {"known_error": "We have no test on crystals of molecules or on bands as narrow as its electrons' and holes', whose masses depend strongly on the functional, and whose real carriers often hop as small polarons."}}, "run_times": {"this_property": ["r²SCAN+rVV10 single point with band energies, 6 runs (64 atoms, 18 k-points): from 6 s (bands at 1 k-point) to 51 s (bands at 320 k-points) on 16 vCPUs, summing to 3.2 min.", "BoltzTraP2, band interpolation and Boltzmann transport (64 atoms, 7 bands, 582 irreducible k-points): 5 s on 4 vCPUs (Intel Xeon).", "Together these used 52 vCPU-minutes."]}}